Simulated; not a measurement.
{"formula": "CdAmTiSbO7", "space_group": "Imma", "property": "magnetic ordering temperature, exchange couplings and magnons", "method": {"name": "r²SCAN fit to collinear orders' energies, with a classical Monte Carlo", "program": "The DFT code and UppASD 6.0.2", "known_error": "Our tests had too few crystals with such spins to give its error."}, "notes": ["These values belong to the calculated collinear order, which may well not be the real one, and another order would have others.", "The couplings are from the energies of collinear orders, with the relaxed crystal held. 14 runs were made, in cells of up to 44 atoms. The k-meshes have 32 to 64 points.", "The Curie–Weiss temperature is much rougher than an ordering temperature, and can have the wrong sign where couplings compete.", "With the same couplings, quantum spins S would have mean-field and Curie–Weiss temperatures (S + 1)/S times as large as these classical ones.", "The remaining notes are on the crystal's structure and ground state.", "Nearly all the compounds of Am from which the hull is built are copies of like elements' compounds, so a missing competing phase is likelier than usual.", "A partly filled 5f shell has several states in r²SCAN, and a calculation can end in one that is up to 0.1 eV per atom above the lowest, with another gap and another ranking of the magnetic orders. In our tests against measurement, r²SCAN bound trivalent americium too weakly, by about 0.8 eV for each Am atom, and tetravalent by 0.4. So it can make americium divalent where it really isn't.", "The ground state's moments on americium are the spins alone, without the orbital moments that spin–orbit coupling brings. In trivalent americium, the usual kind, the orbital moment cancels the spin, so americium may really have no moment.", "r²SCAN puts the filled 5f levels of americium too high and the empty ones too low, so the real gap may be much wider than r²SCAN's, as it was by 1.5 to 2 eV in our tests of three dioxides.", "r²SCAN can choose the wrong magnetic order, or give one to a crystal that really has none."], "caution": "Some of these results are doubtful; see the notes after them.", "structure": {"cell": {"a": 7.22, "b": 7.392, "c": 10.224}, "sites": [["Cd", "4c", 0.25, 0.25, 0.25], ["Am", "4a", 0, 0, 0], ["Ti", "4d", 0.25, 0.25, 0.75], ["Sb", "4b", 0, 0, 0.5], ["O", "4e", 0, 0.25, 0.1296], ["O", "4e", 0, 0.25, 0.423], ["O", "4e", 0, 0.25, 0.8237], ["O", "16j", 0.1998, 0.056, 0.6237]], "relaxed_in": "r²SCAN", "starting_structure": "a guess, made by putting other elements into another crystal's structure, with its cell estimated from like compounds, by learned potentials and a fit to DFT's volumes"}, "values": {"curie_temperature_K": null}, "ground_state": {"method": "r²SCAN", "program": "dft", "energy_above_hull_meV_per_atom": 0, "magnetic_order": "ferromagnetic", "kind_of_order_is_decided_in_this_method": false}, "notes_on_the_results": {"notes": ["Because of the f moments of Am, none of the figures below is given as a value.", "They are fitted to E = −Σ J e·e over pairs of unit vectors, so a positive J favours parallel spins. There are 6 couplings, out to 7.4 Å, which take in those of longer bonds. Of the couplings, 1 is too small to tell from none, and taken as none. The fit misses the energies by 0.02 meV per spin, where those energies span 13 meV per spin. The spins are Am 6.0 μB, by the orders' net moments. Spin–orbit coupling is left out, and the functional describes the f moments of Am badly, so what follows may be far from the truth.", "The chief couplings in meV, each with the first atom's number of such neighbours: Am–Am +6.58 (2 at 3.70 Å), +0.03 (4 at 6.26 Å), +0.07 (2 at 7.22 Å), +0.03 (4 at 7.27 Å), +0.21 (2 at 7.39 Å).", "All of one atom's couplings add up to: Am +14.0 meV.", "In the model this order is stable against every small turn, so no spiral, canting or other order lies lower.", "In a classical Monte Carlo (UppASD) it orders at 13 K, against 54 K in mean field. In one direction its order has next to no stiffness, since its layers or chains are hardly coupled or since couplings cancel, and a lone layer or chain of such spins never quite orders. So the Monte Carlo's figure is only an estimate: the temperature at which the order spreads across the finite sample that was simulated, or across one of its layers. Whether and where the real crystal orders would depend on its anisotropy and on quantum fluctuations, which are left out. The Curie–Weiss temperature is +54 K for these classical spins.", "Magnons, by UppASD's linear spin-wave theory without anisotropy: their band is 9.0 meV wide, and the stiffness D of ħω = Dq² is 3.9 meV Å², the geometric mean of three principal values that run from 0.99 to 34. That is an exchange stiffness A of 0.07 pJ/m.", "The remaining notes are on the crystal's structure and ground state.", "The magnetic order is undecided, since the lowest states are too close to rank with confidence.", "The gap depends on the order: in r²SCAN and on the same k-points, another state, with opposed spins and no net moment, has a gap that is 0.07 eV wider."]}, "run_times": {"this_property": ["r²SCAN single point, 13 runs (spin-polarised): from 39 s (22 atoms, 4×4×4 k-mesh) to 2.4 min (44 atoms, 32 k-points) on 16 vCPUs (Intel Xeon), summing to 20 min.", "r²SCAN single point (22 atoms, 4×4×4 k-mesh, spin-polarised): 2.0 min on 4 vCPUs (Intel Xeon).", "UppASD, classical Heisenberg Monte Carlo temperature scan with the model's ground state and spin waves (2 spins and 14 couplings per cell, supercells of some thousands of spins): 19 s on 16 vCPUs (Intel Xeon).", "Together these used 5.7 vCPU-hours."]}}